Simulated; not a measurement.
{"formula": "ScIn2Al", "space_group": "P4/mmm", "property": "plasma frequency and Fermi velocity", "method": {"name": "r²SCAN", "program": "The DFT code and BoltzTraP2 26.3.1", "known_error": "In our tests on 28 metals, its plasma frequencies missed the measured ones by 13% in the median and were mostly too high, most of all in the magnets Fe and FeSn, at 1.7 and 2.6 times the measured."}, "notes": ["BoltzTraP2 interpolated the bands from 1452 irreducible k-points. The sums over the Fermi surface are at 300 K, without spin–orbit coupling. The plasma frequency is Drude's, unscreened. All electrons are taken to have one mean free path λ, which isn't calculated. Correlations that make electrons heavier are left out."], "structure": {"cell": {"a": 4.354, "c": 4.358}, "sites": [["Sc", "1a", 0, 0, 0], ["In", "2e", 0, 0.5, 0.5], ["Al", "1c", 0.5, 0.5, 0]], "relaxed_in": "r²SCAN", "starting_structure": "a calculated one from the Alexandria database"}, "values": {"plasma_frequency_eV": 5.9, "rms_fermi_velocity_1e5_m_per_s": 8.07, "resistivity_times_mean_free_path_1e-16_ohm_m2": 12.6, "lowest_plasma_frequency_eV": 5.69, "highest_plasma_frequency_eV": 6.0, "resistivity_times_mean_free_path_along_best_axis_1e-16_ohm_m2": 12.2, "resistivity_times_mean_free_path_along_worst_axis_1e-16_ohm_m2": 13.7}, "ground_state": {"method": "r²SCAN", "program": "dft", "energy_above_hull_meV_per_atom": 57, "magnetic_order": "none"}, "notes_on_the_results": {"notes": ["The plasma frequency is 6.00 eV in the ab plane and 5.69 along c, with a root mean square of 5.90. On their own k-mesh, these sums have 0.42 states per eV and atom at the Fermi level.", "The resistivity times λ is 12.2 × 10⁻¹⁶ Ω m² in the ab plane and 13.7 along c, with a harmonic mean of 12.6."]}, "run_times": {"this_property": ["r²SCAN single point with band energies, 6 runs (4 atoms, 588 k-points): from 8 s (bands at 100 k-points) to 14 s (bands at 320 k-points) on 4 vCPUs (AMD EPYC), summing to 69 s.", "r²SCAN single point with band energies (4 atoms, 588 k-points, bands at 1,452 k-points): 9 s on 16 vCPUs (AMD EPYC).", "BoltzTraP2, band interpolation and Boltzmann transport, 4 runs (4 atoms, 3 bands): from 6 s (100 irreducible k-points) to 21 s (1,452 irreducible k-points) on 4 vCPUs (AMD EPYC), summing to 43 s.", "Together these used 9.9 vCPU-minutes."]}}